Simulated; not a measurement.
{"formula": "Cs2CoVSe4", "space_group": "Fddd", "property": "band gap", "method": {"name": "HSE06, without phonons or spin–orbit coupling", "program": "dft", "known_error": "In our tests on 44 magnetic insulators of 3d metals, HSE06 missed the measured gap, mostly an edge of absorption, by 0.7 eV on average, and was usually too wide."}, "notes": ["Whether the gap is direct is judged in the zone of the magnetic cell, which is twice as large as the crystal's primitive cell and folds its bands.", "HSE06 can open a false gap in a magnetic chalcogenide, pnictide or intermetallic compound of V, Cr, Fe, Co or Ni that is really a metal, or make a real gap far too wide: in one of our tests three times the measured one.", "The remaining notes are on the crystal's structure and ground state.", "r²SCAN's large moments can open a gap in a chalcogenide or pnictide of Fe, Co or Ni that is really a metal, as FeSe is, though a real gap may also be over twice as wide.", "r²SCAN+rVV10 can choose the wrong magnetic order, or give one to a crystal that really has none."], "caution": "The crystal's structure or ground state is in some doubt; see the notes after the results.", "structure": {"origin_choice": 2, "cell": {"a": 5.646, "b": 14.284, "c": 25.046}, "sites": [["Cs", "16g", 0.125, 0.125, 0.447], ["Co", "8a", 0.125, 0.125, 0.125], ["V", "8b", 0.125, 0.125, 0.625], ["Se", "32h", 0.1174, 0.2825, 0.9276]], "relaxed_in": "r²SCAN+rVV10", "starting_structure": "a guess, made by putting other elements into another crystal's structure, and relaxing or resizing it with learned potentials"}, "values": {"band_gap_eV": 1.05, "gap_type": "direct", "least_direct_gap_eV": 1.05}, "ground_state": {"method": "r²SCAN+rVV10", "program": "dft", "energy_above_hull_meV_per_atom": 0, "band_gap_eV": 0.63, "magnetic_order": "antiferromagnetic", "kind_of_order_is_decided_in_this_method": false}, "notes_on_the_results": {"notes": ["The remaining notes are on the crystal's structure and ground state.", "The magnetic order is undecided, since the lowest states are too close to rank with confidence.", "In its magnetic order, a distortion strains the crystal by up to 1.3% and shifts atoms by up to 0.08 Å, which is averaged out in the structure that is given."]}, "run_times": {"this_property": ["HSE06 single point with band energies, 2 runs (32 atoms, 6 k-points, bands at 6 k-points, spin-polarised): 3.0 to 3.2 min each on 32 vCPUs (Intel Xeon).", "PBEsol+U single point, 2 runs (32 atoms, 3 k-points, spin-polarised): 19 to 21 s each on 4 vCPUs (Intel Xeon).", "PBEsol+U search for the lowest filling of the orbitals (32 atoms, 3 k-points, spin-polarised, light settings): 3.2 min on 16 vCPUs (Intel Xeon).", "Together these used 4.2 vCPU-hours."]}}